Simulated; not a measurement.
{"material": "amorphous Ta₀.₉Al₀.₁O₂.₀₆N₀.₂₃ on GaN", "family": "amorphous insulators on GaN and silicon carbide", "design": {"channel": "GaN", "host": "Ta", "guest": "Al", "share": 0.1, "nitrogen": 0.1}, "what": "one periodic stack of amorphous Ta₀.₉Al₀.₁O₂.₀₆N₀.₂₃ and GaN(0001), with two interfaces", "formula": "Al3Ga120Ta29H18N128O74", "method": "Quenched from the melt with the learned potential PET-MAD, and partly relaxed in r²SCAN with the channel's inner planes held. The barriers use this stack's line-up, HSE06 edges for the channel, and dielectric-dependent PBE0 edges for the vibrating glass. The channel is two mirrored halves, whose backs are capped with hydrogen and face each other across a gap.", "check_against_measurements": {"summary": "Barriers for holes were compared with 18 photoemission values from three groups, mostly of simple oxides on GaN. A change of insulator within one group's values was 0.63 eV off, against 1.03 eV for predicting no change, but among the metal oxides alone it was hardly better than predicting no change. Barriers for electrons failed the same check (1.6 eV off, no better than no change), and oxynitrides, the interface's own dipole and the other properties are unchecked.", "properties": {"barrier for holes": {"bar": "missed, with an error in a change of 0.63 eV, where 0.5 was allowed and predicting no change gives 1.03", "least_change_taken_as_resolved": "0.65 eV"}}, "failed": {"barrier for electrons": "an error in a change of 1.63 eV, against a bar of 0.50 and 1.60 for predicting no change"}}, "known_limit": "Against 12 measured cases on GaN and SiC, ten of this method's conduction edges were within about 0.8 eV, as often high as low. MgO's was about 3 eV too low, and that of an oxide of Al and Ti 1.5 eV too high. So a change in the barrier for electrons between insulators was no better than predicting none.", "caveats": ["By our own rule, a cell is partly crystallised if its cations' strongest Bragg peak is over half a perfect crystal's. Glassy ones have 0.15 to 0.4 of it, and some lie between.", "The hybrid's gaps of these glasses can miss those of real films by about 2 eV either way. Silica's is 9.9 eV against a measured 8.9 (Afanas'ev and Stesmans, 2000), and MgO's barriers on GaN are 2.3 eV for holes and 0.1 for electrons, against a measured 1.2 and 2.8 (Supardan and colleagues, 2019)."], "against_photoemission": "This very pair wasn't compared. In the check's Ta₂O₅ on GaN, the insulator's conduction edge over the channel's valence edge is 0.78 eV above one group's measured value, and the barrier for holes is 0.44 eV above one group's measured value. Nitrogen moves the valence edge, and this design may miss by another amount.", "quench_ps": 13.8, "partly_crystallised": false, "strongest_bragg_peak_of_the_cations": 0.262, "barriers_ev": {"electrons": 1.01, "holes": 0.801}, "r2scan_gap_at_one_k_point_ev": 2.338, "largest_force_left_ev_angstrom": 0.153, "structure_from_learned_potential": {"lattice_angstrom": [[9.567, 5.524, 0.0], [-9.567, 5.524, 0.0], [0.0, 0.0, 47.148]], "sites_fractional": [["Ga", 0.9952, 0.5016, 0.5967], ["Ga", 0.1652, 0.8294, 0.5934], ["Ga", 0.0014, 0.0036, 0.5947], ["Ga", 0.1647, 0.3358, 0.5939], ["Ga", 0.3345, 0.6673, 0.5958], ["Ga", 0.3316, 0.1668, 0.5942], ["Ga", 0.4993, 0.5036, 0.5964], ["Ga", 0.6666, 0.8358, 0.5949], ["Ga", 0.4995, 0.9999, 0.5936], ["Ga", 0.665, 0.3366, 0.5932], ["Ga", 0.8323, 0.6671, 0.5944], ["Ga", 0.8283, 0.1657, 0.5932], ["N", 0.1658, 0.6629, 0.5817], ["N", 0.3309, 0.9985, 0.5808], ["N", 0.1669, 0.1699, 0.5813], ["N", 0.3326, 0.5006, 0.5816], ["N", 0.4996, 0.8342, 0.5809], ["N", 0.4952, 0.3348, 0.5812], ["N", 0.6673, 0.67, 0.5813], ["N", 0.8337, 0.0012, 0.5812], ["N", 0.663, 0.168, 0.5808], ["N", 0.8337, 0.5024, 0.5803], ["N", 0.0003, 0.8352, 0.5818], ["N", 0.9958, 0.3347, 0.5813], ["Ga", 0.1666, 0.6652, 0.5403], ["Ga", 0.3331, 0.9998, 0.5397], ["Ga", 0.1668, 0.1672, 0.5399], ["Ga", 0.3339, 0.5003, 0.5403], ["Ga", 0.4998, 0.833, 0.5399], ["Ga", 0.4991, 0.334, 0.5401], ["Ga", 0.6667, 0.6669, 0.5402], ["Ga", 0.8332, 0.9997, 0.5399], ["Ga", 0.6661, 0.1669, 0.5395], ["Ga", 0.8342, 0.5006, 0.5397], ["Ga", 0.9998, 0.8334, 0.5401], ["Ga", 0.9995, 0.3342, 0.5401], ["N", 0.0, 0.5, 0.5264], ["N", 0.1667, 0.8333, 0.5264], ["N", 0.0, 0.0, 0.5264], ["N", 0.1667, 0.3333, 0.5264], ["N", 0.3333, 0.6667, 0.5264], ["N", 0.3333, 0.1667, 0.5264], ["N", 0.5, 0.5, 0.5264], ["N", 0.6667, 0.8333, 0.5264], ["N", 0.5, 0.0, 0.5264], ["N", 0.6667, 0.3333, 0.5264], ["N", 0.8333, 0.6667, 0.5264], ["N", 0.8333, 0.1667, 0.5264], ["Ga", 0.0, 0.5, 0.4849], ["Ga", 0.1667, 0.8333, 0.4849], ["Ga", 0.0, 0.0, 0.4849], ["Ga", 0.1667, 0.3333, 0.4849], ["Ga", 0.3333, 0.6667, 0.4849], ["Ga", 0.3333, 0.1667, 0.4849], ["Ga", 0.5, 0.5, 0.4849], ["Ga", 0.6667, 0.8333, 0.4849], ["Ga", 0.5, 0.0, 0.4849], ["Ga", 0.6667, 0.3333, 0.4849], ["Ga", 0.8333, 0.6667, 0.4849], ["Ga", 0.8333, 0.1667, 0.4849], ["N", 0.1667, 0.6667, 0.4713], ["N", 0.3333, 1.0, 0.4713], ["N", 0.1667, 0.1667, 0.4713], ["N", 0.3333, 0.5, 0.4713], ["N", 0.5, 0.8333, 0.4713], ["N", 0.5, 0.3333, 0.4713], ["N", 0.6667, 0.6667, 0.4713], ["N", 0.8333, 1.0, 0.4713], ["N", 0.6667, 0.1667, 0.4713], ["N", 0.8333, 0.5, 0.4713], ["N", 0.0, 0.8333, 0.4713], ["N", 1.0, 0.3333, 0.4713], ["Ga", 0.1667, 0.6667, 0.4298], ["Ga", 0.3333, 1.0, 0.4298], ["Ga", 0.1667, 0.1667, 0.4298], ["Ga", 0.3333, 0.5, 0.4298], ["Ga", 0.5, 0.8333, 0.4298], ["Ga", 0.5, 0.3333, 0.4298], ["Ga", 0.6667, 0.6667, 0.4298], ["Ga", 0.8333, 1.0, 0.4298], ["Ga", 0.6667, 0.1667, 0.4298], ["Ga", 0.8333, 0.5, 0.4298], ["Ga", 0.0, 0.8333, 0.4298], ["Ga", 1.0, 0.3333, 0.4298], ["N", 0.0, 0.5, 0.4163], ["N", 0.1667, 0.8333, 0.4163], ["N", 0.0, 0.0, 0.4163], ["N", 0.1667, 0.3333, 0.4163], ["N", 0.3333, 0.6667, 0.4163], ["N", 0.3333, 0.1667, 0.4163], ["N", 0.5, 0.5, 0.4163], ["N", 0.6667, 0.8333, 0.4163], ["N", 0.5, 0.0, 0.4163], ["N", 0.6667, 0.3333, 0.4163], ["N", 0.8333, 0.6667, 0.4163], ["N", 0.8333, 0.1667, 0.4163], ["Ga", 0.0, 0.5, 0.3748], ["Ga", 0.1667, 0.8333, 0.3748], ["Ga", 0.0, 0.0, 0.3748], ["Ga", 0.1667, 0.3333, 0.3748], ["Ga", 0.3333, 0.6667, 0.3748], ["Ga", 0.3333, 0.1667, 0.3748], ["Ga", 0.5, 0.5, 0.3748], ["Ga", 0.6667, 0.8333, 0.3748], ["Ga", 0.5, 0.0, 0.3748], ["Ga", 0.6667, 0.3333, 0.3748], ["Ga", 0.8333, 0.6667, 0.3748], ["Ga", 0.8333, 0.1667, 0.3748], ["N", 0.1667, 0.6667, 0.3612], ["N", 0.3333, 1.0, 0.3612], ["N", 0.1667, 0.1667, 0.3612], ["N", 0.3333, 0.5, 0.3612], ["N", 0.5, 0.8333, 0.3612], ["N", 0.5, 0.3333, 0.3612], ["N", 0.6667, 0.6667, 0.3612], ["N", 0.8333, 1.0, 0.3612], ["N", 0.6667, 0.1667, 0.3612], ["N", 0.8333, 0.5, 0.3612], ["N", 0.0, 0.8333, 0.3612], ["N", 1.0, 0.3333, 0.3612], ["H", 0.3333, 1.0, 0.3395], ["H", 0.1667, 0.1667, 0.3395], ["H", 0.3333, 0.5, 0.3395], ["H", 0.5, 0.8333, 0.3395], ["H", 0.6667, 0.6667, 0.3395], ["H", 0.6667, 0.1667, 0.3395], ["H", 0.8333, 0.5, 0.3395], ["H", 0.0, 0.8333, 0.3395], ["H", 1.0, 0.3333, 0.3395], ["Ga", 0.9992, 0.4919, 0.9985], ["Ga", 0.171, 0.8321, 0.9979], ["Ga", 0.0029, 0.9989, 0.0006], ["Ga", 0.1665, 0.3294, 0.0007], ["Ga", 0.3374, 0.6666, 0.9987], ["Ga", 0.332, 0.163, 0.9987], ["Ga", 0.5006, 0.4994, 0.0002], ["Ga", 0.6699, 0.8314, 0.0025], ["Ga", 0.5035, 0.0019, 0.0021], ["Ga", 0.6627, 0.3316, 0.0009], ["Ga", 0.8374, 0.6687, 0.0033], ["Ga", 0.8316, 0.1597, 0.9993], ["N", 0.1663, 0.6622, 0.0117], ["N", 0.3335, 0.9987, 0.0135], ["N", 0.169, 0.1658, 0.014], ["N", 0.333, 0.4996, 0.0129], ["N", 0.5019, 0.8323, 0.0141], ["N", 0.497, 0.3304, 0.0138], ["N", 0.6667, 0.6625, 0.0146], ["N", 0.8368, 0.9989, 0.0147], ["N", 0.67, 0.1688, 0.0136], ["N", 0.8341, 0.4961, 0.0138], ["N", 0.0076, 0.8345, 0.0139], ["N", 0.9987, 0.3284, 0.0137], ["Ga", 0.1664, 0.6661, 0.054], ["Ga", 0.3326, 1.0, 0.0548], ["Ga", 0.1674, 0.1667, 0.055], ["Ga", 0.3331, 0.5002, 0.0547], ["Ga", 0.4998, 0.8328, 0.0553], ["Ga", 0.4991, 0.3326, 0.055], ["Ga", 0.6663, 0.6657, 0.0557], ["Ga", 0.8346, 0.0007, 0.0555], ["Ga", 0.6679, 0.1674, 0.0552], ["Ga", 0.8339, 0.4988, 0.0551], ["Ga", 0.0023, 0.8344, 0.0552], ["Ga", 0.9997, 0.3328, 0.0548], ["N", 0.0, 0.5, 0.0687], ["N", 0.1667, 0.8333, 0.0687], ["N", 0.0, 0.0, 0.0687], ["N", 0.1667, 0.3333, 0.0687], ["N", 0.3333, 0.6667, 0.0687], ["N", 0.3333, 0.1667, 0.0687], ["N", 0.5, 0.5, 0.0687], ["N", 0.6667, 0.8333, 0.0687], ["N", 0.5, 0.0, 0.0687], ["N", 0.6667, 0.3333, 0.0687], ["N", 0.8333, 0.6667, 0.0687], ["N", 0.8333, 0.1667, 0.0687], ["Ga", 0.0, 0.5, 0.1102], ["Ga", 0.1667, 0.8333, 0.1102], ["Ga", 0.0, 0.0, 0.1102], ["Ga", 0.1667, 0.3333, 0.1102], ["Ga", 0.3333, 0.6667, 0.1102], ["Ga", 0.3333, 0.1667, 0.1102], ["Ga", 0.5, 0.5, 0.1102], ["Ga", 0.6667, 0.8333, 0.1102], ["Ga", 0.5, 0.0, 0.1102], ["Ga", 0.6667, 0.3333, 0.1102], ["Ga", 0.8333, 0.6667, 0.1102], ["Ga", 0.8333, 0.1667, 0.1102], ["N", 0.1667, 0.6667, 0.1237], ["N", 0.3333, 1.0, 0.1237], ["N", 0.1667, 0.1667, 0.1237], ["N", 0.3333, 0.5, 0.1237], ["N", 0.5, 0.8333, 0.1237], ["N", 0.5, 0.3333, 0.1237], ["N", 0.6667, 0.6667, 0.1237], ["N", 0.8333, 1.0, 0.1237], ["N", 0.6667, 0.1667, 0.1237], ["N", 0.8333, 0.5, 0.1237], ["N", 0.0, 0.8333, 0.1237], ["N", 1.0, 0.3333, 0.1237], ["Ga", 0.1667, 0.6667, 0.1653], ["Ga", 0.3333, 1.0, 0.1653], ["Ga", 0.1667, 0.1667, 0.1653], ["Ga", 0.3333, 0.5, 0.1653], ["Ga", 0.5, 0.8333, 0.1653], ["Ga", 0.5, 0.3333, 0.1653], ["Ga", 0.6667, 0.6667, 0.1653], ["Ga", 0.8333, 1.0, 0.1653], ["Ga", 0.6667, 0.1667, 0.1653], ["Ga", 0.8333, 0.5, 0.1653], ["Ga", 0.0, 0.8333, 0.1653], ["Ga", 1.0, 0.3333, 0.1653], ["N", 0.0, 0.5, 0.1788], ["N", 0.1667, 0.8333, 0.1788], ["N", 0.0, 0.0, 0.1788], ["N", 0.1667, 0.3333, 0.1788], ["N", 0.3333, 0.6667, 0.1788], ["N", 0.3333, 0.1667, 0.1788], ["N", 0.5, 0.5, 0.1788], ["N", 0.6667, 0.8333, 0.1788], ["N", 0.5, 0.0, 0.1788], ["N", 0.6667, 0.3333, 0.1788], ["N", 0.8333, 0.6667, 0.1788], ["N", 0.8333, 0.1667, 0.1788], ["Ga", 0.0, 0.5, 0.2203], ["Ga", 0.1667, 0.8333, 0.2203], ["Ga", 0.0, 0.0, 0.2203], ["Ga", 0.1667, 0.3333, 0.2203], ["Ga", 0.3333, 0.6667, 0.2203], ["Ga", 0.3333, 0.1667, 0.2203], ["Ga", 0.5, 0.5, 0.2203], ["Ga", 0.6667, 0.8333, 0.2203], ["Ga", 0.5, 0.0, 0.2203], ["Ga", 0.6667, 0.3333, 0.2203], ["Ga", 0.8333, 0.6667, 0.2203], ["Ga", 0.8333, 0.1667, 0.2203], ["N", 0.1667, 0.6667, 0.2339], ["N", 0.3333, 1.0, 0.2339], ["N", 0.1667, 0.1667, 0.2339], ["N", 0.3333, 0.5, 0.2339], ["N", 0.5, 0.8333, 0.2339], ["N", 0.5, 0.3333, 0.2339], ["N", 0.6667, 0.6667, 0.2339], ["N", 0.8333, 1.0, 0.2339], ["N", 0.6667, 0.1667, 0.2339], ["N", 0.8333, 0.5, 0.2339], ["N", 0.0, 0.8333, 0.2339], ["N", 1.0, 0.3333, 0.2339], ["H", 0.3333, 1.0, 0.2556], ["H", 0.1667, 0.1667, 0.2556], ["H", 0.3333, 0.5, 0.2556], ["H", 0.5, 0.8333, 0.2556], ["H", 0.6667, 0.6667, 0.2556], ["H", 0.6667, 0.1667, 0.2556], ["H", 0.8333, 0.5, 0.2556], ["H", 0.0, 0.8333, 0.2556], ["H", 1.0, 0.3333, 0.2556], ["Ta", 0.8215, 0.7123, 0.8856], ["O", 0.8226, 0.9056, 0.6814], ["O", 0.9916, 0.1274, 0.9188], ["O", 0.015, 0.0254, 0.6332], ["O", 0.6311, 0.6952, 0.8262], ["Ta", 0.7324, 0.0035, 0.6647], ["Ta", 0.6451, 0.3479, 0.8721], ["O", 0.8695, 0.668, 0.965], ["O", 0.6346, 0.67, 0.8858], ["O", 0.5233, 0.3148, 0.7931], ["O", 0.6525, 0.3629, 0.9608], ["O", 0.0167, 0.1649, 0.8531], ["Ta", 0.3832, 0.8592, 0.9425], ["O", 0.9563, 0.3316, 0.9013], ["O", 0.069, 0.582, 0.7878], ["O", 0.4734, 0.0067, 0.8463], ["Ta", 0.2984, 0.0863, 0.7197], ["O", 0.8658, 0.7894, 0.7281], ["O", 0.71, 0.7879, 0.7703], ["O", 0.2157, 0.6742, 0.74], ["O", 0.1827, 0.9993, 0.9068], ["O", 0.628, 0.6298, 0.6841], ["O", 0.6598, 0.3709, 0.6305], ["O", 0.0247, 0.7411, 0.8839], ["O", 0.9032, 0.8628, 0.8572], ["Ta", 0.33, 0.9875, 0.6507], ["O", 0.1701, 0.12, 0.6975], ["O", 0.8526, 0.8409, 0.9153], ["O", 0.3694, 0.7016, 0.9595], ["N", 0.9842, 0.5001, 0.6374], ["O", 0.038, 0.4097, 0.6873], ["Ta", 0.1548, 0.1087, 0.9328], ["Ta", 0.1998, 0.8742, 0.8772], ["Ta", 0.9879, 0.3294, 0.6517], ["O", 0.6836, 0.1253, 0.6839], ["Ta", 0.5512, 0.6966, 0.7935], ["O", 0.2104, 0.9235, 0.7409], ["Ta", 0.039, 0.0228, 0.8374], ["O", 0.6052, 0.1646, 0.8923], ["N", 0.9666, 0.452, 0.9573], ["Al", 0.5269, 0.6497, 0.8581], ["N", 0.3758, 0.0379, 0.6891], ["Al", 0.7428, 0.6357, 0.7113], ["O", 0.405, 0.4776, 0.8469], ["O", 0.7886, 0.3189, 0.854], ["Al", 0.1311, 0.2545, 0.7533], ["O", 0.826, 0.558, 0.9105], ["O", 0.707, 0.8351, 0.9649], ["Ta", 0.5808, 0.9909, 0.8828], ["Ta", 0.4979, 0.6782, 0.6606], ["Ta", 0.632, 0.2434, 0.7047], ["N", 0.6226, 0.9261, 0.9169], ["Ta", 0.7898, 0.9555, 0.9354], ["O", 0.5651, 0.8535, 0.6808], ["Ta", 0.4475, 0.3431, 0.938], ["O", 0.0054, 0.0725, 0.7498], ["O", 0.8408, 0.5934, 0.6848], ["N", 0.4917, 0.2069, 0.7355], ["O", 0.1336, 0.6683, 0.6867], ["O", 0.2318, 0.2036, 0.8187], ["Ta", 0.1421, 0.4843, 0.8064], ["O", 0.7388, 0.5349, 0.8607], ["Ta", 0.008, 0.668, 0.6613], ["O", 0.3574, 0.8837, 0.9014], ["Ta", 0.4081, 0.3462, 0.8221], ["O", 0.1155, 0.3336, 0.7852], ["Ta", 0.83, 0.5068, 0.9469], ["O", 0.4497, 0.4904, 0.7859], ["O", 0.3147, 0.128, 0.6331], ["O", 0.2876, 0.2951, 0.916], ["O", 0.8404, 0.6574, 0.6338], ["O", 0.491, 0.4951, 0.961], ["Ta", 0.19, 0.5453, 0.7093], ["O", 0.0546, 0.8635, 0.6722], ["N", 0.8332, 0.1373, 0.959], ["O", 0.5105, 0.0094, 0.9629], ["O", 0.331, 0.6231, 0.8095], ["O", 0.026, 0.9996, 0.9619], ["N", 0.5291, 0.5417, 0.6355], ["O", 0.8163, 0.1683, 0.6327], ["O", 0.0536, 0.4129, 0.8406], ["O", 0.5335, 0.8559, 0.7984], ["O", 0.2224, 0.8403, 0.9592], ["Ta", 0.4921, 0.3589, 0.7569], ["O", 0.1636, 0.3959, 0.7315], ["Ta", 0.1592, 0.765, 0.7673], ["O", 0.4887, 0.7886, 0.8583], ["O", 0.1436, 0.3158, 0.9612], ["Ta", 0.6676, 0.51, 0.6542], ["O", 0.6296, 0.5147, 0.7376], ["O", 0.9399, 0.1508, 0.6738], ["O", 0.3498, 0.5847, 0.6892], ["O", 0.5633, 0.3675, 0.9063], ["O", 0.1759, 0.8133, 0.6335], ["Ta", 0.9094, 0.886, 0.7626], ["Ta", 0.3969, 0.8412, 0.8276], ["O", 0.7886, 0.356, 0.7217], ["O", 0.0017, 0.7866, 0.7747], ["O", 0.6645, 0.8576, 0.6338], ["Ta", 0.9849, 0.2899, 0.9413], ["O", 0.956, 0.9693, 0.8025], ["O", 0.759, 0.0705, 0.8655], ["O", 0.1395, 0.3428, 0.6329], ["O", 0.4905, 0.2776, 0.8484], ["O", 0.5918, 0.3595, 0.6824], ["N", 0.3273, 0.1724, 0.9584], ["O", 0.1844, 0.9851, 0.8485], ["Ta", 0.0135, 0.0106, 0.6722], ["O", 0.2928, 0.254, 0.7483], ["Ta", 0.915, 0.2609, 0.865], ["O", 0.4854, 0.9999, 0.6331], ["O", 0.2931, 0.8589, 0.794], ["O", 0.3718, 0.6768, 0.6339], ["O", 0.2269, 0.7593, 0.8489]]}, "structure_after_r2scan": {"lattice_angstrom": [[9.567, 5.524, 0.0], [-9.567, 5.524, 0.0], [0.0, 0.0, 47.148]], "sites_fractional": [["Ga", 0.9963, 0.5024, 0.5965], ["Ga", 0.1659, 0.8299, 0.5926], ["Ga", 0.0017, 0.0045, 0.5945], ["Ga", 0.1656, 0.3366, 0.594], ["Ga", 0.3356, 0.6683, 0.5963], ["Ga", 0.3311, 0.1669, 0.5947], ["Ga", 0.5004, 0.5046, 0.5969], ["Ga", 0.6667, 0.8369, 0.5951], ["Ga", 0.4961, 0.9992, 0.5951], ["Ga", 0.6653, 0.3377, 0.5935], ["Ga", 0.8337, 0.6685, 0.594], ["Ga", 0.8284, 0.1662, 0.5935], ["N", 0.1672, 0.6632, 0.5815], ["N", 0.3308, 0.0001, 0.5808], ["N", 0.1674, 0.1709, 0.5813], ["N", 0.3337, 0.5018, 0.5819], ["N", 0.4999, 0.8357, 0.5814], ["N", 0.4953, 0.3351, 0.5817], ["N", 0.6681, 0.6714, 0.5815], ["N", 0.8338, 0.002, 0.5813], ["N", 0.6617, 0.1672, 0.5816], ["N", 0.8342, 0.503, 0.5803], ["N", 0.001, 0.8366, 0.5815], ["N", 0.9962, 0.3349, 0.5815], ["Ga", 0.1669, 0.6651, 0.5402], ["Ga", 0.3335, 0.0004, 0.5397], ["Ga", 0.1672, 0.1675, 0.54], ["Ga", 0.3341, 0.5006, 0.5405], ["Ga", 0.4998, 0.8335, 0.5402], ["Ga", 0.499, 0.3341, 0.5403], ["Ga", 0.6666, 0.6672, 0.5403], ["Ga", 0.8331, 0.9998, 0.5399], ["Ga", 0.6655, 0.1666, 0.54], ["Ga", 0.8342, 0.5006, 0.5397], ["Ga", 0.9998, 0.8337, 0.5399], ["Ga", 0.9996, 0.3342, 0.5401], ["N", 0.0, 0.5, 0.5264], ["N", 0.1667, 0.8333, 0.5264], ["N", 0.0, 0.0, 0.5264], ["N", 0.1667, 0.3333, 0.5264], ["N", 0.3333, 0.6667, 0.5264], ["N", 0.3333, 0.1667, 0.5264], ["N", 0.5, 0.5, 0.5264], ["N", 0.6667, 0.8333, 0.5264], ["N", 0.5, 0.0, 0.5264], ["N", 0.6667, 0.3333, 0.5264], ["N", 0.8333, 0.6667, 0.5264], ["N", 0.8333, 0.1667, 0.5264], ["Ga", 0.0, 0.5, 0.4849], ["Ga", 0.1667, 0.8333, 0.4849], ["Ga", 0.0, 0.0, 0.4849], ["Ga", 0.1667, 0.3333, 0.4849], ["Ga", 0.3333, 0.6667, 0.4849], ["Ga", 0.3333, 0.1667, 0.4849], ["Ga", 0.5, 0.5, 0.4849], ["Ga", 0.6667, 0.8333, 0.4849], ["Ga", 0.5, 0.0, 0.4849], ["Ga", 0.6667, 0.3333, 0.4849], ["Ga", 0.8333, 0.6667, 0.4849], ["Ga", 0.8333, 0.1667, 0.4849], ["N", 0.1667, 0.6667, 0.4713], ["N", 0.3333, 1.0, 0.4713], ["N", 0.1667, 0.1667, 0.4713], ["N", 0.3333, 0.5, 0.4713], ["N", 0.5, 0.8333, 0.4713], ["N", 0.5, 0.3333, 0.4713], ["N", 0.6667, 0.6667, 0.4713], ["N", 0.8333, 1.0, 0.4713], ["N", 0.6667, 0.1667, 0.4713], ["N", 0.8333, 0.5, 0.4713], ["N", 0.0, 0.8333, 0.4713], ["N", 1.0, 0.3333, 0.4713], ["Ga", 0.1667, 0.6667, 0.4298], ["Ga", 0.3333, 1.0, 0.4298], ["Ga", 0.1667, 0.1667, 0.4298], ["Ga", 0.3333, 0.5, 0.4298], ["Ga", 0.5, 0.8333, 0.4298], ["Ga", 0.5, 0.3333, 0.4298], ["Ga", 0.6667, 0.6667, 0.4298], ["Ga", 0.8333, 1.0, 0.4298], ["Ga", 0.6667, 0.1667, 0.4298], ["Ga", 0.8333, 0.5, 0.4298], ["Ga", 0.0, 0.8333, 0.4298], ["Ga", 1.0, 0.3333, 0.4298], ["N", 0.0, 0.5, 0.4163], ["N", 0.1667, 0.8333, 0.4163], ["N", 0.0, 0.0, 0.4163], ["N", 0.1667, 0.3333, 0.4163], ["N", 0.3333, 0.6667, 0.4163], ["N", 0.3333, 0.1667, 0.4163], ["N", 0.5, 0.5, 0.4163], ["N", 0.6667, 0.8333, 0.4163], ["N", 0.5, 0.0, 0.4163], ["N", 0.6667, 0.3333, 0.4163], ["N", 0.8333, 0.6667, 0.4163], ["N", 0.8333, 0.1667, 0.4163], ["Ga", 0.0, 0.5, 0.3748], ["Ga", 0.1667, 0.8333, 0.3748], ["Ga", 0.0, 0.0, 0.3748], ["Ga", 0.1667, 0.3333, 0.3748], ["Ga", 0.3333, 0.6667, 0.3748], ["Ga", 0.3333, 0.1667, 0.3748], ["Ga", 0.5, 0.5, 0.3748], ["Ga", 0.6667, 0.8333, 0.3748], ["Ga", 0.5, 0.0, 0.3748], ["Ga", 0.6667, 0.3333, 0.3748], ["Ga", 0.8333, 0.6667, 0.3748], ["Ga", 0.8333, 0.1667, 0.3748], ["N", 0.1667, 0.6667, 0.3612], ["N", 0.3333, 1.0, 0.3612], ["N", 0.1667, 0.1667, 0.3612], ["N", 0.3333, 0.5, 0.3612], ["N", 0.5, 0.8333, 0.3612], ["N", 0.5, 0.3333, 0.3612], ["N", 0.6667, 0.6667, 0.3612], ["N", 0.8333, 1.0, 0.3612], ["N", 0.6667, 0.1667, 0.3612], ["N", 0.8333, 0.5, 0.3612], ["N", 0.0, 0.8333, 0.3612], ["N", 1.0, 0.3333, 0.3612], ["H", 0.3333, 1.0, 0.3395], ["H", 0.1667, 0.1667, 0.3395], ["H", 0.3333, 0.5, 0.3395], ["H", 0.5, 0.8333, 0.3395], ["H", 0.6667, 0.6667, 0.3395], ["H", 0.6667, 0.1667, 0.3395], ["H", 0.8333, 0.5, 0.3395], ["H", 0.0, 0.8333, 0.3395], ["H", 1.0, 0.3333, 0.3395], ["Ga", 0.9986, 0.4919, 0.9994], ["Ga", 0.1719, 0.8324, 0.9977], ["Ga", 0.0029, 0.9988, 0.001], ["Ga", 0.1666, 0.3303, 0.0018], ["Ga", 0.3379, 0.6675, 0.9987], ["Ga", 0.332, 0.1636, 0.999], ["Ga", 0.5003, 0.4997, 0.0011], ["Ga", 0.6703, 0.8321, 0.0021], ["Ga", 0.5026, 0.0016, 0.0024], ["Ga", 0.6614, 0.3301, 0.0016], ["Ga", 0.8367, 0.6667, 0.9996], ["Ga", 0.832, 0.1603, 0.9994], ["N", 0.1668, 0.6625, 0.0118], ["N", 0.3329, 0.9988, 0.0138], ["N", 0.1688, 0.1658, 0.0144], ["N", 0.3333, 0.5008, 0.0134], ["N", 0.5026, 0.8326, 0.0141], ["N", 0.4966, 0.3309, 0.0143], ["N", 0.6694, 0.6639, 0.0138], ["N", 0.8368, 0.9989, 0.0147], ["N", 0.67, 0.168, 0.0139], ["N", 0.8333, 0.4972, 0.0135], ["N", 0.0049, 0.8308, 0.0128], ["N", 0.9984, 0.3281, 0.0142], ["Ga", 0.1667, 0.6663, 0.054], ["Ga", 0.3324, 1.0, 0.0549], ["Ga", 0.1673, 0.1666, 0.0553], ["Ga", 0.3331, 0.5006, 0.055], ["Ga", 0.5, 0.8328, 0.0553], ["Ga", 0.4989, 0.3325, 0.0553], ["Ga", 0.6675, 0.6662, 0.0552], ["Ga", 0.8343, 0.0007, 0.0554], ["Ga", 0.6679, 0.1673, 0.0553], ["Ga", 0.8337, 0.4999, 0.0548], ["Ga", 0.0012, 0.8328, 0.0545], ["Ga", 0.9993, 0.3326, 0.0551], ["N", 0.0, 0.5, 0.0687], ["N", 0.1667, 0.8333, 0.0687], ["N", 0.0, 0.0, 0.0687], ["N", 0.1667, 0.3333, 0.0687], ["N", 0.3333, 0.6667, 0.0687], ["N", 0.3333, 0.1667, 0.0687], ["N", 0.5, 0.5, 0.0687], ["N", 0.6667, 0.8333, 0.0687], ["N", 0.5, 0.0, 0.0687], ["N", 0.6667, 0.3333, 0.0687], ["N", 0.8333, 0.6667, 0.0687], ["N", 0.8333, 0.1667, 0.0687], ["Ga", 0.0, 0.5, 0.1102], ["Ga", 0.1667, 0.8333, 0.1102], ["Ga", 0.0, 0.0, 0.1102], ["Ga", 0.1667, 0.3333, 0.1102], ["Ga", 0.3333, 0.6667, 0.1102], ["Ga", 0.3333, 0.1667, 0.1102], ["Ga", 0.5, 0.5, 0.1102], ["Ga", 0.6667, 0.8333, 0.1102], ["Ga", 0.5, 0.0, 0.1102], ["Ga", 0.6667, 0.3333, 0.1102], ["Ga", 0.8333, 0.6667, 0.1102], ["Ga", 0.8333, 0.1667, 0.1102], ["N", 0.1667, 0.6667, 0.1237], ["N", 0.3333, 1.0, 0.1237], ["N", 0.1667, 0.1667, 0.1237], ["N", 0.3333, 0.5, 0.1237], ["N", 0.5, 0.8333, 0.1237], ["N", 0.5, 0.3333, 0.1237], ["N", 0.6667, 0.6667, 0.1237], ["N", 0.8333, 1.0, 0.1237], ["N", 0.6667, 0.1667, 0.1237], ["N", 0.8333, 0.5, 0.1237], ["N", 0.0, 0.8333, 0.1237], ["N", 1.0, 0.3333, 0.1237], ["Ga", 0.1667, 0.6667, 0.1653], ["Ga", 0.3333, 1.0, 0.1653], ["Ga", 0.1667, 0.1667, 0.1653], ["Ga", 0.3333, 0.5, 0.1653], ["Ga", 0.5, 0.8333, 0.1653], ["Ga", 0.5, 0.3333, 0.1653], ["Ga", 0.6667, 0.6667, 0.1653], ["Ga", 0.8333, 1.0, 0.1653], ["Ga", 0.6667, 0.1667, 0.1653], ["Ga", 0.8333, 0.5, 0.1653], ["Ga", 0.0, 0.8333, 0.1653], ["Ga", 1.0, 0.3333, 0.1653], ["N", 0.0, 0.5, 0.1788], ["N", 0.1667, 0.8333, 0.1788], ["N", 0.0, 0.0, 0.1788], ["N", 0.1667, 0.3333, 0.1788], ["N", 0.3333, 0.6667, 0.1788], ["N", 0.3333, 0.1667, 0.1788], ["N", 0.5, 0.5, 0.1788], ["N", 0.6667, 0.8333, 0.1788], ["N", 0.5, 0.0, 0.1788], ["N", 0.6667, 0.3333, 0.1788], ["N", 0.8333, 0.6667, 0.1788], ["N", 0.8333, 0.1667, 0.1788], ["Ga", 0.0, 0.5, 0.2203], ["Ga", 0.1667, 0.8333, 0.2203], ["Ga", 0.0, 0.0, 0.2203], ["Ga", 0.1667, 0.3333, 0.2203], ["Ga", 0.3333, 0.6667, 0.2203], ["Ga", 0.3333, 0.1667, 0.2203], ["Ga", 0.5, 0.5, 0.2203], ["Ga", 0.6667, 0.8333, 0.2203], ["Ga", 0.5, 0.0, 0.2203], ["Ga", 0.6667, 0.3333, 0.2203], ["Ga", 0.8333, 0.6667, 0.2203], ["Ga", 0.8333, 0.1667, 0.2203], ["N", 0.1667, 0.6667, 0.2339], ["N", 0.3333, 1.0, 0.2339], ["N", 0.1667, 0.1667, 0.2339], ["N", 0.3333, 0.5, 0.2339], ["N", 0.5, 0.8333, 0.2339], ["N", 0.5, 0.3333, 0.2339], ["N", 0.6667, 0.6667, 0.2339], ["N", 0.8333, 1.0, 0.2339], ["N", 0.6667, 0.1667, 0.2339], ["N", 0.8333, 0.5, 0.2339], ["N", 0.0, 0.8333, 0.2339], ["N", 1.0, 0.3333, 0.2339], ["H", 0.3333, 1.0, 0.2556], ["H", 0.1667, 0.1667, 0.2556], ["H", 0.3333, 0.5, 0.2556], ["H", 0.5, 0.8333, 0.2556], ["H", 0.6667, 0.6667, 0.2556], ["H", 0.6667, 0.1667, 0.2556], ["H", 0.8333, 0.5, 0.2556], ["H", 0.0, 0.8333, 0.2556], ["H", 1.0, 0.3333, 0.2556], ["Ta", 0.8321, 0.7547, 0.8812], ["O", 0.8355, 0.9079, 0.6803], ["O", 0.9916, 0.1289, 0.9199], ["O", 0.0152, 0.0295, 0.633], ["O", 0.639, 0.7169, 0.8259], ["Ta", 0.7405, 0.0081, 0.6653], ["Ta", 0.6806, 0.381, 0.8769], ["O", 0.8529, 0.6477, 0.9606], ["O", 0.6422, 0.6992, 0.8845], ["O", 0.5407, 0.3358, 0.7931], ["O", 0.645, 0.3449, 0.9617], ["O", 0.0261, 0.1819, 0.8506], ["Ta", 0.3857, 0.8609, 0.9424], ["O", 0.9884, 0.3445, 0.9009], ["O", 0.0766, 0.5904, 0.787], ["O", 0.4753, 0.0209, 0.8464], ["Ta", 0.3056, 0.1025, 0.7203], ["O", 0.8759, 0.8052, 0.7269], ["O", 0.7255, 0.8148, 0.7708], ["O", 0.2202, 0.69, 0.739], ["O", 0.1843, 0.9995, 0.908], ["O", 0.6337, 0.6366, 0.6838], ["O", 0.6655, 0.3764, 0.6308], ["O", 0.0115, 0.7439, 0.8873], ["O", 0.912, 0.8958, 0.8546], ["Ta", 0.3147, 0.9874, 0.6529], ["O", 0.1773, 0.1357, 0.698], ["O", 0.8595, 0.8565, 0.915], ["O", 0.3701, 0.7028, 0.9597], ["N", 0.9883, 0.503, 0.6375], ["O", 0.0489, 0.4163, 0.687], ["Ta", 0.1547, 0.1075, 0.9336], ["Ta", 0.1922, 0.8698, 0.8788], ["Ta", 0.9927, 0.3323, 0.652], ["O", 0.6888, 0.1293, 0.6836], ["Ta", 0.5606, 0.7173, 0.7928], ["O", 0.2142, 0.9418, 0.7424], ["Ta", 0.0702, 0.0549, 0.8348], ["O", 0.6057, 0.1788, 0.8928], ["N", 0.963, 0.445, 0.9593], ["Al", 0.5307, 0.6692, 0.8572], ["N", 0.3859, 0.0539, 0.6901], ["Al", 0.7531, 0.6498, 0.7105], ["O", 0.4172, 0.4958, 0.8465], ["O", 0.803, 0.337, 0.8551], ["Al", 0.1418, 0.2693, 0.7535], ["O", 0.8323, 0.4674, 0.907], ["O", 0.7056, 0.8414, 0.9642], ["Ta", 0.5848, 0.0079, 0.8823], ["Ta", 0.5045, 0.6854, 0.6606], ["Ta", 0.6336, 0.2465, 0.7045], ["N", 0.6174, 0.9357, 0.917], ["Ta", 0.7858, 0.9629, 0.9349], ["O", 0.5782, 0.858, 0.6824], ["Ta", 0.4454, 0.3469, 0.9387], ["O", 0.0141, 0.089, 0.7491], ["O", 0.8515, 0.609, 0.6845], ["N", 0.4988, 0.2214, 0.7361], ["O", 0.1381, 0.6741, 0.6856], ["O", 0.257, 0.216, 0.8212], ["Ta", 0.1533, 0.4971, 0.8059], ["O", 0.7622, 0.5678, 0.864], ["Ta", 0.0153, 0.6737, 0.6594], ["O", 0.3541, 0.8868, 0.9016], ["Ta", 0.4345, 0.3664, 0.8236], ["O", 0.1299, 0.3422, 0.7866], ["Ta", 0.8191, 0.479, 0.9453], ["O", 0.4676, 0.5127, 0.7857], ["O", 0.3105, 0.1303, 0.634], ["O", 0.2847, 0.2955, 0.9169], ["O", 0.8475, 0.6641, 0.6334], ["O", 0.4876, 0.4951, 0.9622], ["Ta", 0.1975, 0.5572, 0.7092], ["O", 0.0895, 0.8873, 0.6715], ["N", 0.8374, 0.141, 0.959], ["O", 0.5087, 0.0101, 0.9635], ["O", 0.341, 0.6389, 0.8094], ["O", 0.0282, 0.0006, 0.9627], ["N", 0.5333, 0.5459, 0.6359], ["O", 0.8209, 0.1697, 0.6332], ["O", 0.0662, 0.432, 0.8404], ["O", 0.5368, 0.8731, 0.7988], ["O", 0.224, 0.8407, 0.9593], ["Ta", 0.505, 0.3783, 0.7569], ["O", 0.1706, 0.4138, 0.7332], ["Ta", 0.1596, 0.7746, 0.7669], ["O", 0.492, 0.8062, 0.8581], ["O", 0.1472, 0.3208, 0.9624], ["Ta", 0.6747, 0.5166, 0.6542], ["O", 0.6437, 0.5326, 0.7375], ["O", 0.9454, 0.1552, 0.675], ["O", 0.3595, 0.5959, 0.6902], ["O", 0.5762, 0.3973, 0.909], ["O", 0.1697, 0.8087, 0.6321], ["Ta", 0.9201, 0.9007, 0.7613], ["Ta", 0.3973, 0.8554, 0.8274], ["O", 0.7903, 0.3558, 0.7218], ["O", 0.996, 0.7847, 0.7737], ["O", 0.6653, 0.8613, 0.6343], ["Ta", 0.9935, 0.2939, 0.9413], ["O", 0.9898, 0.9904, 0.8005], ["O", 0.7684, 0.089, 0.868], ["O", 0.1429, 0.3454, 0.6331], ["O", 0.5242, 0.3176, 0.8507], ["O", 0.6023, 0.3708, 0.683], ["N", 0.3272, 0.1726, 0.9589], ["O", 0.1861, 0.9883, 0.8509], ["Ta", 0.0245, 0.0208, 0.672], ["O", 0.3051, 0.2737, 0.7485], ["Ta", 0.9307, 0.2783, 0.8648], ["O", 0.4642, 0.9907, 0.634], ["O", 0.2887, 0.8696, 0.7947], ["O", 0.3736, 0.6785, 0.6345], ["O", 0.2275, 0.7653, 0.8498]]}, "definitions": "The barrier for holes is the channel's valence edge less the insulator's, and that for electrons is the insulator's conduction edge less the channel's. By our own rule, the glass's valence edge passes over one filled level for every 20 anions, which in oxides usually puts it 0.2 to 0.7 eV under the highest, and with nitrogen can put it further. Its conduction edge passes over up to as many empty levels that are spread over fewer than ten atoms.", "run_times": ["r²SCAN and HSE06 on the channel's crystal (4 atoms): 11 s on 16 vCPUs (Intel Xeon).", "melt, quench and vibrations of the glass with PET-MAD, 6 runs (102 atoms): 1,990 to 2,367 s each on 4 vCPUs (AMD EPYC).", "r²SCAN relaxation of the glass in the DFT code, 6 runs (102 atoms): 331 to 698 s each on 16 vCPUs (Intel Xeon).", "levels of the glass in the DFT code, once with HSE06 and twice with dielectric-dependent PBE0, 6 runs (102 atoms): 320 to 874 s each on 16 vCPUs (Intel Xeon).", "melt and quench of the insulator on the channel with PET-MAD, 10 runs (282 atoms): 1,051 to 4,393 s each on 16 vCPUs (AMD EPYC, Intel Xeon).", "r²SCAN relaxation of the stack in the DFT code, 10 runs (372 atoms): 509 to 1,894 s each on 16 vCPUs (Intel Xeon)."]}